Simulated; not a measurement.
{"formula": "Bi4MgO8", "space_group": "P-1", "property": "surface energy and band edges", "of": {"face": "(0 1 0)", "terminations": ["half a plane of Bi, with O at 0.80 Å beneath it as cut", "half a plane of Bi, with O at 0.80 Å beneath it as cut"]}, "method": {"name": "r²SCAN on a slab", "program": "dft"}, "notes": ["The cut leaves half of one plane on each side, and a face that ends in a whole plane can have very different values.", "The cut breaks 16.0 Bi–O (2.13 to 2.39 Å) bonds per nm², for the two new faces together.", "The slab's two sides end in the same planes, but their atoms may lie differently, so its energy and stress are their means, and any pair of numbers has one for each.", "The slab is bare and stoichiometric. A learned potential (PET-OMat) chose its cut.", "The values leave out spin–orbit coupling."], "caution": "Some of these results are doubtful; see the notes after them.", "values": {"mean_surface_energy_J_per_m2": null, "ionisation_energy_eV": null, "electron_affinity_eV": null}, "structure": {"cell": {"a": 6.262, "b": 6.27, "c": 6.454, "alpha": 110.5, "beta": 111.82, "gamma": 104.56}, "sites": [["Bi", "1a", 0, 0, 0], ["Bi", "1f", 0.5, 0, 0.5], ["Bi", "2i", 0.2978, 0.4944, 0.7212], ["Mg", "1c", 0, 0.5, 0], ["O", "2i", 0.0048, 0.6644, 0.7684], ["O", "2i", 0.0466, 0.8475, 0.2528], ["O", "2i", 0.3984, 0.6381, 0.1327], ["O", "2i", 0.4153, 0.1889, 0.2351]], "relaxed_in": "r²SCAN", "starting_structure": "a calculated one from the Materials Project", "slab": {"atoms": 78, "thickness_A": 15.8, "surface_cell": {"a": 6.45, "b": 11.76, "gamma": 81.2}}}, "ground_state": {"method": "r²SCAN", "program": "dft", "energy_above_hull_meV_per_atom": 89, "magnetic_order": "none"}, "notes_on_the_results": {"notes": ["As cut, the slab has an electric field inside, from a polar cut or from charge that passes between its sides, and it wasn't relaxed. Another termination of this face needn't have one. Such a field tilts a slab's levels, and makes its energy depend on its thickness. So its figures are unreliable, and none is given as a value.", "The remaining notes are on the crystal's structure and ground state.", "Learned potentials relaxed some other structures of this formula and put them higher, and DFT didn't calculate them, so one may still be lower.", "At its size, the gap in r²SCAN is typically 20 to 40% too narrow, by our tests, and can be under half the real one."], "on_the_method": {"known_error": "None applies, since it gives no value."}}, "run_times": {"this_property": ["The learned potential PET-OMat, first guess at the structure, which DFT may not use (13 atoms): 12 s on 4 vCPUs (AMD EPYC).", "The learned potential PET-OMat, screening and relaxations of candidate slabs, 3 runs (at most 128 atoms): from 75 s (1 face) to 11 min (18 faces) on 16 vCPUs, summing to 14 min.", "r²SCAN relaxation in a fixed cell (26 atoms, 9 k-points, cell with vacuum, 7 steps): 42 s on 4 vCPUs (AMD EPYC).", "r²SCAN single point, 3 runs: from 9 s (13 atoms, 80 k-points) to 33 s (26 atoms, 16 k-points, cell with vacuum) on 4 vCPUs, summing to 57 s.", "r²SCAN relaxation in a fixed cell, 5 runs (cell with vacuum): from 33 s (52 atoms, 6 k-points, 9 steps) to 5.4 min (78 atoms, 24 k-points, 15 steps) on 16 vCPUs, summing to 8.7 min.", "r²SCAN relaxation in a fixed cell (52 atoms, 6 k-points, cell with vacuum, 10 steps): 3.9 min on 4 vCPUs (Intel Xeon Platinum 8488C).", "r²SCAN single point, 10 runs: from 15 s (52 atoms, 6 k-points, cell with vacuum) to 5.9 min (78 atoms, 45 k-points, cell with vacuum) on 16 vCPUs, summing to 13 min.", "r²SCAN single point, 2 runs (cell with vacuum): 23 s (26 atoms, 4 k-points) and 33 s (52 atoms, 2 k-points) on 4 vCPUs (Intel Xeon).", "r²SCAN single point (26 atoms, 624 k-points): 5 s on one H100 GPU.", "r²SCAN single point with band energies, 3 runs (cell with vacuum): from 40 s (39 atoms, 16 k-points, bands at 20 k-points) to 4.2 min (78 atoms, 48 k-points, bands at 17 k-points) on 16 vCPUs (Intel Xeon), summing to 6.9 min.", "r²SCAN single point with band energies, 2 runs (13 atoms, bands at 1 k-point): 14 s (48 k-points) and 25 s (100 k-points) on 4 vCPUs (Intel Xeon).", "HSE06 single point with band energies (13 atoms, 100 k-points, bands at 3 k-points): 40 s on 16 vCPUs (Intel Xeon).", "HSE06 single point, 3 runs (cell with vacuum): from 31 s (26 atoms, 4 k-points) to 3.4 min (52 atoms, 6 k-points) on 16 vCPUs (Intel Xeon), summing to 4.7 min.", "Together these used 13 vCPU-hours and 5 s of an H100.", "These runs were for 4 cuts of its faces together."]}}